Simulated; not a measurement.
{"formula": "Ca2ZnSb2", "space_group": "Cmc2_1", "property": "second-order optical susceptibility", "method": {"name": "r²SCAN perturbation theory to third order, for the electrons at low frequency with the ions held, on the structure from r²SCAN+rVV10", "program": "The DFT code, with our own scripts for the figures over directions", "known_error": "In our tests on CdTe, ZnGeP₂, GaAs and ZnO, whose gaps in r²SCAN are under 1.5 eV, the largest entries were 1.2, 1.2, 1.35 and 3.2 times those measured with infrared light (ZnO's by Zu et al., arXiv:2304.14532), and a smaller entry was far rougher."}, "notes": ["The response has local fields but no excitons, and keeps r²SCAN's own gap, which is about 0.5 eV on its k-mesh, though a mesh can miss the band edges.", "d is half of χ⁽²⁾, in Voigt's notation with x, y and z along a, b and c. Symmetry, and Kleinman's at low frequency, gives the entries that aren't listed, and all change sign in the inverted crystal.", "A powder's d is Kurtz and Perry's root mean square over orientations, which ignores phase matching. The largest d is a size, without its sign.", "If spin–orbit coupling, which this response leaves out, makes the real gap narrower than r²SCAN's is without it, the electrons' response is probably larger, and if it closes or inverts the gap these values don't hold.", "The remaining notes are on the crystal's structure and ground state.", "With spin–orbit coupling a gap in r²SCAN+rVV10 is usually too narrow, so it needn't be nearer the real one than the gap without."], "caution": "The crystal's structure or ground state is in some doubt; see the notes after the results.", "values": {"powder_d_pm_per_V": 62.1, "largest_d_with_pump_and_harmonic_polarised_alike_pm_per_V": 123, "light_polarised_for_that_d": "along c", "d_pm_per_V": {"d33": -123, "d31": -34.6, "d32": -3.45}, "refractive_indices_for_light_polarised": {"along a": 3.373, "along b": 3.324, "along c": 3.295}, "miller_ratio_pm_per_V": 0.06}, "structure": {"cell": {"a": 4.513, "b": 16.926, "c": 7.263}, "sites": [["Ca", "4a", 0, 0.02, 0], ["Ca", "4a", 0, 0.2028, 0.3053], ["Zn", "4a", 0, 0.4088, 0.159], ["Sb", "4a", 0, 0.1689, 0.7519], ["Sb", "4a", 0, 0.4319, 0.7804]], "relaxed_in": "r²SCAN+rVV10", "starting_structure": "a calculated one from the Open Quantum Materials Database"}, "ground_state": {"method": "r²SCAN+rVV10", "program": "dft", "energy_above_hull_meV_per_atom": 0, "magnetic_order": "none"}, "notes_on_the_results": {"notes": ["Miller's ratio is the powder's d over the cube of the mean linear susceptibility. The run bounds its own numerical error at 0.24 pm/V in an entry of d.", "The remaining notes are on the crystal's structure and ground state.", "In r²SCAN+rVV10, a gap as narrow as this crystal's is often half the real one, or less."]}, "run_times": {"this_property": ["r²SCAN DFPT Raman tensors and χ⁽²⁾ with their ground state (10 atoms, 100 k-points, 1,152-point k-mesh for the density and further k-points of its own for the field's response): 14 min on 16 vCPUs (AMD EPYC)."]}}